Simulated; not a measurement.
{"formula": "Mn3(P2O7)2", "space_group": "P-1", "property": "electric field gradients and quadrupole couplings", "method": {"name": "r²SCAN+U (U = 1.7 eV on Mn)", "program": "dft", "known_error": "In our tests on 74 crystals, none a known magnet or with a U, 83 quadrupole couplings lay typically 10% from the measured ones, but small ones can be far off, and in four salts with nearly degenerate d orbitals Fe's Mössbauer splittings were mostly 1.6 to 3 times too large."}, "notes": ["The gradients are for atoms at rest. Vzz is the tensor's principal value of largest size. A coupling is the size of eQVzz/h, for the isotope's tabulated quadrupole moment Q (Stone, IAEA, INDC(NDS)-0833, 2021). A site's number counts its element's sites in the structure's order.", "The gradients are those of the magnetic state, whose order, uneven filling of the orbitals or slight distortion can give a site a gradient or an asymmetry that the structure's symmetry forbids. Where it makes a site's atoms differ, the largest is given. An NQR line leaves out the hyperfine field of that order, which would split it.", "The remaining notes are on the crystal's structure and ground state.", "In our tests on oxides, the gap in r²SCAN with a U missed measured ones by 0.5 eV on average, and was about as often too wide as too narrow.", "r²SCAN+U can choose the wrong magnetic order, or give one to a crystal that really has none."], "caution": "Some of these results are doubtful; see the notes after them.", "values": {"sites": {"Mn1": {"Vzz_1e21_V_per_m2": -4.07, "asymmetry": 0.89, "Vzz_axis": "at 14° to its shortest bond (to O)", "isotope": "55Mn", "quadrupole_coupling_size_MHz": 32.5, "highest_NQR_line_MHz": 8.74}, "Mn2": {"Vzz_1e21_V_per_m2": -3.29, "asymmetry": 0.52, "Vzz_axis": "towards a neighbouring O", "isotope": "55Mn", "quadrupole_coupling_size_MHz": 26.3, "highest_NQR_line_MHz": 7.53}, "Mn3": {"Vzz_1e21_V_per_m2": 3.17, "asymmetry": 0.45, "Vzz_axis": "at 88° to its shortest bond (to O)", "isotope": "55Mn", "quadrupole_coupling_size_MHz": 25.3, "highest_NQR_line_MHz": 7.31}, "P1": {"Vzz_1e21_V_per_m2": 6.78, "asymmetry": 0.61}, "P2": {"Vzz_1e21_V_per_m2": 5.44, "asymmetry": 0.3}, "P3": {"Vzz_1e21_V_per_m2": 6.33, "asymmetry": 0.17}, "P4": {"Vzz_1e21_V_per_m2": 5.5, "asymmetry": 0.89}, "O1": {"Vzz_1e21_V_per_m2": 14.3, "asymmetry": 0.19, "isotope": "17O", "quadrupole_coupling_size_MHz": 8.88, "highest_NQR_line_MHz": 2.64}, "O2": {"Vzz_1e21_V_per_m2": 8.54, "asymmetry": 0.39, "isotope": "17O", "quadrupole_coupling_size_MHz": 5.29, "highest_NQR_line_MHz": 1.54}, "O3": {"Vzz_1e21_V_per_m2": 9.5, "asymmetry": 0.26, "isotope": "17O", "quadrupole_coupling_size_MHz": 5.88, "highest_NQR_line_MHz": 1.74}, "O4": {"Vzz_1e21_V_per_m2": 10.3, "asymmetry": 0.5, "isotope": "17O", "quadrupole_coupling_size_MHz": 6.39, "highest_NQR_line_MHz": 1.83}, "O5": {"Vzz_1e21_V_per_m2": 9.31, "asymmetry": 0.69, "isotope": "17O", "quadrupole_coupling_size_MHz": 5.77, "highest_NQR_line_MHz": 1.61}, "O6": {"Vzz_1e21_V_per_m2": 10.5, "asymmetry": 0.58, "isotope": "17O", "quadrupole_coupling_size_MHz": 6.47, "highest_NQR_line_MHz": 1.83}, "O7": {"Vzz_1e21_V_per_m2": 8.86, "asymmetry": 0.76, "isotope": "17O", "quadrupole_coupling_size_MHz": 5.48, "highest_NQR_line_MHz": 1.51}, "O8": {"Vzz_1e21_V_per_m2": 10.8, "asymmetry": 0.12, "isotope": "17O", "quadrupole_coupling_size_MHz": 6.67, "highest_NQR_line_MHz": 1.99}, "O9": {"Vzz_1e21_V_per_m2": 11.0, "asymmetry": 0.14, "isotope": "17O", "quadrupole_coupling_size_MHz": 6.83, "highest_NQR_line_MHz": 2.04}, "O10": {"Vzz_1e21_V_per_m2": 11.9, "asymmetry": 0.08, "isotope": "17O", "quadrupole_coupling_size_MHz": 7.39, "highest_NQR_line_MHz": 2.21}, "O11": {"Vzz_1e21_V_per_m2": 10.5, "asymmetry": 0.65, "isotope": "17O", "quadrupole_coupling_size_MHz": 6.53, "highest_NQR_line_MHz": 1.83}, "O12": {"Vzz_1e21_V_per_m2": 8.63, "asymmetry": 0.85, "isotope": "17O", "quadrupole_coupling_size_MHz": 5.34, "highest_NQR_line_MHz": 1.45}, "O13": {"Vzz_1e21_V_per_m2": 9.01, "asymmetry": 0.44, "isotope": "17O", "quadrupole_coupling_size_MHz": 5.58, "highest_NQR_line_MHz": 1.62}, "O14": {"Vzz_1e21_V_per_m2": 13.4, "asymmetry": 0.32, "isotope": "17O", "quadrupole_coupling_size_MHz": 8.27, "highest_NQR_line_MHz": 2.43}}}, "structure": {"cell": {"a": 7.385, "b": 8.265, "c": 9.939, "alpha": 107.7, "beta": 95.75, "gamma": 107.6}, "sites": [["Mn", "2i", 0.1631, 0.1819, 0.2488], ["Mn", "2i", 0.2653, 0.8452, 0.299], ["Mn", "2i", 0.3164, 0.5406, 0.7879], ["P", "2i", 0.1692, 0.8309, 0.9743], ["P", "2i", 0.2411, 0.4435, 0.0736], ["P", "2i", 0.2631, 0.6016, 0.4831], ["P", "2i", 0.3562, 0.1967, 0.567], ["O", "2i", 0.0115, 0.3507, 0.0522], ["O", "2i", 0.1049, 0.9342, 0.8913], ["O", "2i", 0.1488, 0.4069, 0.3956], ["O", "2i", 0.1871, 0.733, 0.4361], ["O", "2i", 0.2227, 0.9373, 0.1402], ["O", "2i", 0.2378, 0.2963, 0.6507], ["O", "2i", 0.2363, 0.0733, 0.4105], ["O", "2i", 0.2847, 0.4221, 0.9249], ["O", "2i", 0.2932, 0.6469, 0.6463], ["O", "2i", 0.2775, 0.6376, 0.1636], ["O", "2i", 0.33, 0.7621, 0.9286], ["O", "2i", 0.3456, 0.353, 0.1508], ["O", "2i", 0.4417, 0.0887, 0.6324], ["O", "2i", 0.4797, 0.6403, 0.4529]], "relaxed_in": "r²SCAN+U (U = 1.7 eV on Mn)", "starting_structure": "a calculated one from the Alexandria database"}, "ground_state": {"method": "r²SCAN+U", "program": "dft", "energy_above_hull_meV_per_atom": 54, "magnetic_order": "antiferromagnetic"}, "notes_on_the_results": {"notes": ["By Löwdin's projections, Mn1's d orbitals hold 5.18 electrons, and dxy + dx²−y² − (dxz + dyz)/2 − dz² is −0.01, with z along the axis of Vzz; Mn2's d orbitals hold 4.97 electrons, and dxy + dx²−y² − (dxz + dyz)/2 − dz² is −0.39, with z along the axis of Vzz; Mn3's d orbitals hold 4.94 electrons, and dxy + dx²−y² − (dxz + dyz)/2 − dz² is −0.33, with z along the axis of Vzz. These counts move charge from anions to cations, so they compare only between sites with like neighbours, and to about 0.03 electron. A positive imbalance makes Vzz more positive, but uneven p orbitals, which aren't counted, often outweigh it.", "Where the asymmetry is near 1, Vzz's sign and axis say little.", "The remaining notes are on the crystal's structure and ground state.", "Another structure of this formula, one from the Materials Project in space group P2_1/c, lies 30 meV per atom below the crystal.", "The electrons with a U may settle in several states, and this is the lowest that a search found in this cell."]}, "run_times": {"this_property": ["r²SCAN+U single point with electric field gradients (84 atoms, 40 k-points, spin-polarised): 4.6 min on 16 vCPUs (Intel Xeon).", "r²SCAN+U single point (84 atoms, 40 k-points, spin-polarised): 6.8 min on 16 vCPUs (Intel Xeon).", "Together these used 3.0 vCPU-hours."]}}